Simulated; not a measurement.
{"formula": "RbAgSeO4", "space_group": "P6_3", "property": "electric field gradients and quadrupole couplings", "method": {"name": "r²SCAN", "program": "dft", "known_error": "In our tests on 74 crystals, 83 quadrupole couplings of various elements lay typically 10% from the measured ones, and within 25% four times in five, though small ones can be far off."}, "notes": ["The gradients are for atoms at rest. Vzz is the tensor's principal value of largest size. A coupling is the size of eQVzz/h, for the isotope's tabulated quadrupole moment Q (Stone, IAEA, INDC(NDS)-0833, 2021). A site's number counts its element's sites in the structure's order.", "The remaining notes are on the crystal's structure and ground state.", "r²SCAN puts Cu's and Ag's filled d levels too high, so such a compound's gap is typically 0.8 to 1.5 eV too narrow, and can close."], "values": {"sites": {"Rb": {"Vzz_1e21_V_per_m2": -4.59, "asymmetry": 0.0, "Vzz_axis": "along c", "isotope": "87Rb", "quadrupole_coupling_size_MHz": 14.8, "highest_NQR_line_MHz": 7.41}, "Ag": {"Vzz_1e21_V_per_m2": 9.32, "asymmetry": 0.0}, "Se": {"Vzz_1e21_V_per_m2": -1.02, "asymmetry": 0.0}, "O1": {"Vzz_1e21_V_per_m2": 17.9, "asymmetry": 0.0, "isotope": "17O", "quadrupole_coupling_size_MHz": 11.1, "highest_NQR_line_MHz": 3.32}, "O2": {"Vzz_1e21_V_per_m2": 16.6, "asymmetry": 0.25, "isotope": "17O", "quadrupole_coupling_size_MHz": 10.3, "highest_NQR_line_MHz": 3.04}}}, "structure": {"cell": {"a": 5.656, "c": 9.508}, "sites": [["Rb", "2a", 0, 0, 0], ["Ag", "2b", "1/3", "2/3", 0.2231], ["Se", "2b", "1/3", "2/3", 0.7974], ["O", "2b", "1/3", "2/3", 0.9702], ["O", "6c", 0.0885, 0.7214, 0.7396]], "relaxed_in": "r²SCAN", "starting_structure": "a calculated one, made by putting other elements into a structure from the Materials Project or the Crystallography Open Database and relaxing it with the learned potential PET-OMat"}, "ground_state": {"method": "r²SCAN", "program": "dft", "energy_above_hull_meV_per_atom": 19, "magnetic_order": "none"}, "run_times": {"this_property": ["r²SCAN single point with electric field gradients (14 atoms, 196 k-points): 34 s on 4 vCPUs (Intel Xeon)."]}}